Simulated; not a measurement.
{"formula": "TiIrAu", "space_group": "C2/m", "property": "Mössbauer parameters", "of": {"nucleus": "197Au"}, "method": {"name": "r²SCAN", "program": "dft", "known_error": "Those of linear gold(I) were 11 to 38% too small, and those of square-planar gold(III) up to 1.9 mm/s off, most of all where the measured one is near zero."}, "notes": ["Spin–orbit coupling is left out, which can move the gradients at and beside Ir and Au. In our tests it moved some heavy elements' by next to nothing, and Bi's in Bi₂Se₃ by over half.", "The line was fitted to shifts from −1.47 to +2.45 mm/s, so one outside that range may be further off."], "structure": {"cell": {"a": 9.579, "b": 2.95, "c": 7.245, "beta": 111.87}, "sites": [["Ti", "4i", 0.0126, 0, 0.2412], ["Ir", "4i", 0.351, 0, 0.9563], ["Au", "4i", 0.3377, 0, 0.4075]], "relaxed_in": "r²SCAN", "starting_structure": "a calculated one from the Alexandria database"}, "values": {"sites": {"Au": {"isomer_shift_mm_per_s": null, "quadrupole_splitting_mm_per_s": 1.07, "Vzz_1e21_V_per_m2": 9.25, "asymmetry": 0.77, "Vzz_axis": "at 45° to its shortest bond (to Ti)"}}}, "ground_state": {"method": "r²SCAN", "program": "dft", "energy_above_hull_meV_per_atom": 83, "magnetic_order": "none"}, "notes_on_the_results": {"notes": ["The parameters are for atoms at rest. Velocities are for the γ ray of 77.3 keV. The splitting has the sign of eQVzz, for the ground level's tabulated quadrupole moment Q of +547 mb (Stone, IAEA, INDC(NDS)-0833, 2021).", "At Au the isomer shift comes out as +3.10 mm/s.", "By Löwdin's projections in the DFT code, Au's d orbitals hold 9.63 electrons, and dxy + dx²−y² − (dxz + dyz)/2 − dz² is +0.01, with z along the axis of Vzz. These counts move charge from anions to cations, so they compare only between sites with like neighbours, and to about 0.03 electron. A positive imbalance makes Vzz more positive, but uneven p orbitals, which aren't counted, often outweigh it.", "The isomer shift is against a source in Pt, from the density at the nucleus by a straight line that is fitted to the measured shifts of 12 sites. It misses those by nearly a fifth of their range, so the shift isn't given as a value."]}, "run_times": {"this_property": ["r²SCAN single point with electric field gradients (6 atoms, 4,200 k-points): 54 s on 16 vCPUs (Intel Xeon).", "r²SCAN single point with electric field gradients on a coarser k-mesh as a check (6 atoms, 2,100 k-points): 2.4 min on 4 vCPUs (Intel Xeon).", "r²SCAN single point (6 atoms, 960 k-points): 54 s on 4 vCPUs (Intel Xeon).", "Together these used 27 vCPU-minutes."]}}